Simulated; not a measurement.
{"formula": "GaZrF5", "space_group": "C2/c", "property": "Bader charges", "method": {"name": "r²SCAN, with Bader's analysis of the density", "program": "our DFT code", "known_error": "In our tests on over 100 crystals, our DFT code's and VASP's mean charges of an element differed by 0.01 e in the median, and by about 0.3 e at most, in perchlorates, where our DFT code's match a calculation with all the electrons."}, "notes": ["A Bader charge is not an oxidation state: in a salt it's usually smaller, and in an alloy it also counts how the atoms share the space.", "Our own script averages the atoms' charges, and gives any maximum of the density on a bond between two like atoms of a non-metal or metalloid to those atoms.", "The remaining notes are on the crystal's structure and ground state.", "The gap of a halide in r²SCAN is typically 25 to 35% too narrow, by our tests."], "caution": "The crystal's structure or ground state is in some doubt; see the notes after the results.", "structure": {"cell": {"a": 8.277, "b": 7.658, "c": 7.95, "beta": 101.95}, "sites": [["Ga", "4e", 0, 0.4655, 0.25], ["Zr", "4a", 0, 0, 0], ["F", "4e", 0, 0.9156, 0.25], ["F", "8f", 0.0653, 0.2366, 0.1003], ["F", "8f", 0.2352, 0.0639, 0.5316]], "relaxed_in": "r²SCAN", "starting_structure": "a calculated one from the Alexandria database"}, "values": {"mean_charges_e": {"Ga": 0.92, "Zr": 2.88, "F": -0.76}, "mean_basin_volumes_Å3": {"Ga": 25.6, "Zr": 10.0, "F": 17.2}}, "ground_state": {"method": "r²SCAN", "program": "our DFT code", "energy_above_hull_meV_per_atom": 160, "magnetic_order": "none"}, "notes_on_the_results": {"notes": ["The remaining notes are on the crystal's structure and ground state.", "The crystal's relaxation moved far from the starting structure.", "Another structure of this formula, one built by analogy with a form of TlZrF₅, in space group P2_1/c, lies 70 meV per atom below the crystal."]}, "run_times": {"this_property": ["Our DFT code, r²SCAN single point with Bader charges (14 atoms, 192 k-points): 10 s on 16 vCPUs (AMD EPYC)."]}}